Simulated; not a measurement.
{"material": "amorphous SiO₂/largely crystalline HfO₂ with an oxide layer of 75% Sr and 25% Sn", "family": "dipole layers between amorphous silica and largely crystalline hafnia", "design": {"dopant": "Sr", "codopant": "Sn", "share": 25}, "added_cations_1e14_per_cm2": {"Sn": 1.81, "Sr": 5.44}, "method": "Learned potentials made this structure. NEP89 quenched the two films, and PET-MAD relaxed them, and then, with every mass set to 25 u, melted the middle of the stack at 5000 K, held it at 3200 K for 4.5 ps, cooled it to 1400 K in 9 ps and then to 100 K, and relaxed it. r²SCAN at 500 eV (PAW, Γ point, dipole correction) then relaxed it for up to 12 steps, towards 0.12 eV/Å. Atoms tagged 0 stayed where the potentials put them, and those tagged 2 moved as one body. The undoped stacks' and crystalline oxides' values were calculated beforehand in the DFT code, with the same PAW files. A threshold shift is the vacuum step of a blank, which is the same stack with a layer of HfO₂, less this stack's.", "check_against_measurements": "This method missed its check: for six elements, differences between mean shifts were 0.32 V off, where 0.25 was allowed and predicting no change gives 0.44. That supports a large change's direction, and not its size. The other quantities are unchecked. No measured shift was compared for Sn. Measured with Sr alone, in other stacks: the most negative of five caps of unknown dose (Kirsch et al., Applied Physics Letters, 2008), whose shifts were 0.25 to 0.6 V in size (Sivasubramani et al., VLSI Symposium 2007).", "limits": "There is no silicon channel, gate metal or fixed charge, and the layer was put at the interface by hand. The potentials have no explicit long-range electrostatics. PET-MAD's energies favour large dipoles more than r²SCAN's do, so it probably exaggerates differences between layers. The slab's free faces can set its gap. The melt's height is fixed by an assumed volume for each oxide, which the added thickness mostly repeats.", "note": "This is one small glass. Its step scatters from glass to glass by 0.6 to 1.2 V, depending on the layer, so only the mean of many is a prediction. A state's shares are as the DFT code divides it among the atoms, and another division would give other shares.", "zero_of_the_shifts": "The blank only adds HfO₂ to HfO₂, which should shift nothing, yet its vacuum step lies 0.26 ± 0.05 V from that of the stack with no layer, for an unknown cause. So the zero of these shifts is unsure by about that much, and those from the blank were mostly more negative than the measured ones.", "threshold_shift_of_all_cells_V": {"mean": -0.89, "standard_error": 0.088, "cells": 121, "mean_from_the_stack_with_no_layer": -0.623}, "r2SCAN": {"vacuum_step_hafnia_less_silica_eV": -0.5, "slab_gap_eV": 1.978, "highest_filled_state_shares": {"O": 0.95, "Si": 0.0, "Hf": 0.04, "Sr": 0.0, "Sn": 0.0}, "lowest_empty_state_shares": {"O": 0.52, "Si": 0.05, "Hf": 0.0, "Sr": 0.01, "Sn": 0.41}, "threshold_shift_V": -0.274, "largest_force_left_eV_per_angstrom": 1.108, "dopants": {"Sn": {"effective_coordination_number": 4.62, "oxygen_bond_angstrom": 2.011, "share_of_its_oxygens_on_Si": 0.5, "share_of_its_oxygens_on_Hf": 0.4}, "Sr": {"effective_coordination_number": 5.49, "oxygen_bond_angstrom": 2.575, "share_of_its_oxygens_on_Si": 0.5, "share_of_its_oxygens_on_Hf": 0.61}}, "Si_O_Si_bridges": 41, "oxygens_on_one_Si": 14, "O_O_bonds": 0}, "structure_from_the_learned_potentials": {"cell_angstrom": [10.5, 10.5, 29.0], "elements": "O O O O O O Si O O O O Si O Si O O O O O O Si Si O O O Si O O Si Si O O Si O O O Si Si O O O Si O Si O Si O O O O O Si Si Si O O Si Si O Si O Si O Si O O O Si O O O Si O O O Hf O O O Hf Hf Hf O O O Hf Hf O O O O O O O O O O O Hf O O Hf O Hf O Hf O O Hf Hf O O Hf O O Hf Hf Hf O O O O O Hf Hf Hf O O O O O O Hf O O O Hf Hf O O Hf Hf O O O O Sr O Sr Sr O Sr O Sr O Sn O O Sr O Sn O", "tags": "100011010110110101000100011010111101001101001011100110001101101100100010121122221211212212122221111112212112212121122112222121111212211211122212111111111111111111", "positions_angstrom": [[0.678, 8.579, 13.222], [0.661, 9.747, 8.116], [6.392, 0.08, 5.851], [7.056, 6.276, 7.741], [9.389, 1.168, 11.788], [6.416, 4.938, 9.771], [3.548, 4.322, 8.363], [4.112, 3.798, 14.364], [1.014, 5.761, 5.493], [2.618, 8.174, 9.65], [6.073, 8.838, 12.735], [2.032, 4.522, 5.792], [4.71, 7.021, 10.994], [6.533, 9.383, 9.856], [0.21, 8.219, 5.998], [8.631, 2.148, 9.427], [8.786, 9.761, 6.841], [3.77, 5.322, 9.563], [6.623, 9.384, 8.265], [3.448, 2.837, 9.01], [7.683, 5.137, 8.672], [3.835, 8.362, 10.71], [4.848, 4.446, 7.394], [6.923, 8.059, 5.916], [3.56, 4.6, 5.14], [10.303, 6.403, 9.503], [2.34, 5.18, 12.662], [0.083, 6.417, 7.904], [1.216, 9.044, 9.479], [8.781, 2.547, 7.865], [7.21, 8.086, 10.5], [2.989, 2.621, 12.367], [2.373, 7.842, 16.575], [3.143, 8.963, 12.146], [0.452, 0.403, 5.738], [0.125, 3.702, 12.346], [10.4, 6.648, 6.294], [6.131, 1.59, 6.418], [0.774, 5.556, 10.515], [8.713, 8.418, 12.569], [1.228, 3.154, 5.343], [0.813, 5.148, 12.11], [7.602, 1.926, 6.978], [0.953, 1.858, 6.304], [0.021, 7.954, 9.863], [5.069, 4.354, 5.787], [8.828, 5.748, 9.687], [4.954, 9.474, 10.303], [7.086, 2.441, 11.702], [2.431, 1.623, 6.914], [10.278, 2.245, 7.358], [1.589, 9.604, 12.362], [8.107, 1.527, 10.87], [3.51, 1.493, 8.106], [5.62, 2.829, 5.467], [5.017, 1.381, 7.572], [7.208, 7.812, 12.137], [5.05, 5.462, 10.572], [8.871, 6.285, 5.808], [3.56, 4.064, 12.874], [1.106, 9.936, 10.84], [7.275, 6.494, 6.149], [4.807, 4.522, 11.872], [9.858, 7.637, 13.451], [2.263, 4.556, 7.404], [8.531, 4.134, 7.734], [7.165, 0.235, 10.469], [10.399, 9.663, 6.67], [6.222, 5.468, 5.394], [3.064, 0.186, 8.915], [1.439, 0.548, 13.05], [7.186, 9.444, 6.73], [0.125, 0.959, 15.868], [4.114, 10.259, 23.848], [4.471, 0.326, 14.279], [9.568, 7.851, 19.699], [9.351, 2.612, 21.846], [7.611, 7.819, 23.802], [7.616, 10.261, 23.85], [5.862, 3.86, 23.43], [5.707, 2.779, 19.679], [7.613, 1.201, 22.325], [2.421, 4.572, 18.126], [7.562, 1.345, 20.197], [4.112, 2.566, 23.797], [7.226, 0.117, 18.506], [4.117, 6.446, 22.324], [9.364, 0.082, 22.036], [9.275, 1.397, 18.086], [4.111, 5.009, 23.856], [0.275, 9.342, 19.199], [2.357, 2.606, 21.845], [0.617, 5.006, 23.86], [9.359, 7.86, 21.844], [5.866, 0.083, 22.033], [2.068, 1.558, 18.031], [7.532, 3.861, 19.87], [3.168, 8.033, 15.165], [9.307, 2.726, 19.722], [7.692, 6.551, 20.208], [6.415, 7.071, 18.032], [5.866, 9.111, 23.422], [5.86, 2.609, 21.842], [4.053, 5.579, 18.644], [7.612, 5.01, 23.86], [0.499, 5.186, 17.725], [1.192, 6.727, 16.638], [0.607, 2.564, 23.8], [9.361, 3.86, 23.434], [6.166, 8.02, 19.762], [5.865, 5.33, 22.04], [4.058, 1.474, 20.207], [7.614, 6.449, 22.33], [9.244, 6.662, 18.032], [4.35, 6.846, 20.173], [2.367, 9.108, 23.423], [0.618, 6.443, 22.327], [4.747, 8.922, 14.296], [7.121, 6.296, 12.551], [2.373, 7.855, 21.838], [7.606, 2.567, 23.803], [4.121, 7.816, 23.796], [9.365, 5.334, 22.048], [0.607, 0.255, 17.816], [4.113, 1.197, 22.322], [7.74, 7.589, 16.33], [0.54, 6.649, 20.211], [7.869, 9.13, 19.831], [0.577, 1.468, 20.214], [0.622, 7.814, 23.794], [6.202, 8.381, 15.436], [2.365, 5.328, 22.037], [9.364, 9.112, 23.428], [0.47, 3.903, 19.509], [5.659, 4.464, 18.134], [0.615, 10.255, 23.853], [7.575, 5.348, 18.409], [2.269, 2.791, 19.644], [7.477, 5.524, 16.283], [2.362, 0.08, 22.034], [0.613, 1.196, 22.327], [2.363, 3.859, 23.43], [8.134, 9.461, 17.116], [5.866, 7.858, 21.838], [8.16, 2.487, 14.97], [9.273, 7.745, 14.936], [8.179, 4.249, 12.939], [5.48, 9.659, 18.93], [2.472, 1.761, 14.973], [9.089, 0.153, 14.071], [0.528, 3.894, 16.169], [4.949, 1.121, 11.909], [1.854, 9.345, 17.032], [6.021, 3.441, 15.926], [9.065, 3.964, 17.871], [0.974, 1.983, 11.318], [3.398, 7.323, 17.753], [6.17, 1.805, 17.948], [2.801, 8.99, 19.638], [4.006, 3.982, 19.983], [9.532, 2.626, 16.359], [10.272, 6.151, 12.926]]}, "structure_after_r2SCAN": {"cell_angstrom": [10.5, 10.5, 29.0], "elements": "O O O O O O Si O O O O Si O Si O O O O O O Si Si O O O Si O O Si Si O O Si O O O Si Si O O O Si O Si O Si O O O O O Si Si Si O O Si Si O Si O Si O Si O O O Si O O O Si O O O Hf O O O Hf Hf Hf O O O Hf Hf O O O O O O O O O O O Hf O O Hf O Hf O Hf O O Hf Hf O O Hf O O Hf Hf Hf O O O O O Hf Hf Hf O O O O O O Hf O O O Hf Hf O O Hf Hf O O O O Sr O Sr Sr O Sr O Sr O Sn O O Sr O Sn O", "tags": "100011010110110101000100011010111101001101001011100110001101101100100010121122221211212212122221111112212112212121122112222121111212211211122212111111111111111111", "positions_angstrom": [[0.958, 8.26, 12.931], [0.661, 9.747, 8.116], [6.392, 0.08, 5.851], [7.056, 6.276, 7.741], [9.714, 0.966, 11.614], [6.451, 4.838, 9.74], [3.548, 4.322, 8.363], [4.176, 3.104, 13.924], [1.014, 5.761, 5.493], [2.848, 8.21, 9.594], [6.416, 8.851, 12.579], [2.032, 4.522, 5.792], [4.865, 6.95, 10.982], [6.699, 9.376, 9.844], [0.21, 8.219, 5.998], [8.73, 2.164, 9.437], [8.786, 9.761, 6.841], [3.79, 5.352, 9.538], [6.623, 9.384, 8.265], [3.448, 2.837, 9.01], [7.683, 5.137, 8.672], [4.063, 8.321, 10.645], [4.848, 4.446, 7.394], [6.923, 8.059, 5.916], [3.56, 4.6, 5.14], [10.369, 6.481, 9.489], [2.394, 4.895, 12.542], [0.083, 6.417, 7.904], [1.517, 9.183, 9.379], [8.781, 2.547, 7.865], [7.361, 8.015, 10.338], [2.881, 2.38, 11.756], [2.618, 7.834, 16.305], [3.4, 8.884, 12.094], [0.452, 0.403, 5.738], [0.262, 3.445, 12.05], [10.4, 6.648, 6.294], [6.131, 1.59, 6.418], [0.832, 5.484, 10.391], [8.984, 8.19, 12.277], [1.228, 3.154, 5.343], [0.904, 4.952, 11.91], [7.602, 1.926, 6.978], [0.953, 1.858, 6.304], [0.353, 7.991, 9.879], [5.069, 4.354, 5.787], [8.862, 5.834, 9.654], [5.136, 9.488, 10.318], [7.439, 2.354, 11.85], [2.431, 1.623, 6.914], [10.278, 2.245, 7.358], [1.85, 9.404, 12.318], [8.336, 1.485, 10.865], [3.51, 1.493, 8.106], [5.62, 2.829, 5.467], [5.017, 1.381, 7.572], [7.42, 7.711, 11.96], [5.102, 5.382, 10.516], [8.871, 6.285, 5.808], [3.544, 3.719, 12.578], [1.408, 10.079, 10.831], [7.275, 6.494, 6.149], [4.807, 4.284, 11.69], [10.08, 7.44, 13.206], [2.263, 4.556, 7.404], [8.531, 4.134, 7.734], [7.385, 0.202, 10.474], [10.399, 9.663, 6.67], [6.222, 5.468, 5.394], [3.064, 0.186, 8.915], [1.685, 0.302, 13.137], [7.186, 9.444, 6.73], [0.459, 0.793, 15.707], [4.455, 9.998, 23.388], [4.919, 0.2, 14.198], [9.862, 7.628, 19.268], [9.691, 2.352, 21.386], [7.951, 7.558, 23.342], [7.957, 10.001, 23.39], [6.202, 3.599, 22.97], [5.986, 2.535, 19.268], [7.954, 0.941, 21.865], [2.754, 4.512, 17.761], [7.867, 1.119, 19.742], [4.452, 2.305, 23.337], [7.477, -0.103, 18.077], [4.457, 6.185, 21.864], [9.704, -0.179, 21.576], [9.518, 1.25, 17.724], [4.451, 4.748, 23.396], [0.614, 9.082, 18.86], [2.697, 2.345, 21.385], [0.957, 4.745, 23.4], [9.699, 7.599, 21.385], [6.206, -0.178, 21.573], [2.469, 1.511, 17.646], [7.812, 3.637, 19.479], [3.28, 8.065, 14.822], [9.582, 2.553, 19.34], [8.009, 6.306, 19.749], [6.554, 6.704, 17.628], [6.206, 8.85, 22.962], [6.2, 2.349, 21.382], [4.457, 5.46, 18.148], [7.952, 4.75, 23.4], [0.838, 5.156, 17.553], [1.406, 6.769, 16.439], [0.947, 2.303, 23.341], [9.701, 3.6, 22.975], [6.487, 7.768, 19.344], [6.206, 5.07, 21.58], [4.389, 1.26, 19.749], [7.954, 6.188, 21.87], [9.352, 6.57, 17.541], [4.675, 6.633, 19.724], [2.708, 8.847, 22.963], [0.958, 6.182, 21.868], [5.016, 8.776, 14.091], [7.174, 6.218, 12.41], [2.713, 7.594, 21.378], [7.946, 2.307, 23.343], [4.461, 7.556, 23.336], [9.705, 5.073, 21.588], [0.899, 0.222, 17.78], [4.454, 0.936, 21.863], [7.968, 7.25, 16.013], [0.787, 6.262, 19.538], [8.189, 8.884, 19.298], [0.909, 1.146, 19.668], [0.962, 7.553, 23.334], [6.365, 8.009, 15.172], [2.705, 5.067, 21.578], [9.705, 8.852, 22.968], [0.82, 3.634, 19.173], [5.988, 4.162, 17.646], [0.955, 9.994, 23.393], [7.837, 5.062, 18.028], [2.652, 2.708, 19.26], [7.769, 5.242, 15.72], [2.702, -0.181, 21.574], [0.953, 0.935, 21.867], [2.703, 3.599, 22.97], [8.29, 9.367, 16.54], [6.206, 7.598, 21.378], [8.462, 2.243, 14.815], [9.503, 7.637, 14.674], [8.33, 4.331, 13.2], [5.769, 9.4, 18.528], [2.896, 1.206, 15.244], [8.998, -0.254, 14.467], [0.845, 3.883, 15.855], [5.274, 1.096, 11.924], [2.261, 9.374, 16.822], [6.21, 2.915, 15.599], [9.438, 3.865, 17.569], [1.055, 1.663, 11.758], [3.746, 7.22, 17.323], [6.38, 1.526, 17.518], [3.266, 8.891, 19.256], [4.385, 3.833, 19.533], [9.954, 2.538, 16.058], [10.379, 5.876, 12.809]]}, "run_times": ["melt and quench of 2 cells with the learned potential PET-MAD, 64 runs (162 atoms): 2,131 to 4,715 s each on 4 vCPUs (AMD EPYC, Intel Xeon).", "r²SCAN relaxation, 127 runs (162 atoms): 116 to 2,075 s each on 16 vCPUs (AMD EPYC, Intel Xeon).", "HSE06 single point, 3 runs (162 atoms): 518 to 958 s each on 16 vCPUs (AMD EPYC)."]}